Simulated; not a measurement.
{"material": "amorphous Y₀.₆Mg₀.₄O₀.₇₉N₀.₃₄ on 4H-SiC", "family": "amorphous insulators on GaN and silicon carbide", "design": {"channel": "4H-SiC", "host": "Y", "guest": "Mg", "share": 0.4, "nitrogen": 0.3}, "what": "one periodic stack of amorphous Y₀.₆Mg₀.₄O₀.₇₉N₀.₃₄ and 4H-SiC(0001), with two interfaces", "formula": "Mg20Y30C120H24N20O47Si120", "method": "Quenched from the melt with the learned potential PET-MAD, and partly relaxed in r²SCAN with the channel's inner planes held. The barriers use this stack's line-up, HSE06 edges for the channel, and dielectric-dependent PBE0 edges for the vibrating glass. The channel is two mirrored halves, whose backs are capped with hydrogen and face each other across a gap.", "check_against_measurements": {"summary": "Barriers for holes were compared with 18 photoemission values from three groups, mostly of simple oxides on GaN. A change of insulator within one group's values was 0.63 eV off, against 1.03 eV for predicting no change, but among the metal oxides alone it was hardly better than predicting no change. Barriers for electrons failed the same check (1.6 eV off, no better than no change), and oxynitrides, the interface's own dipole and the other properties are unchecked.", "properties": {"barrier for holes": {"bar": "missed, with an error in a change of 0.63 eV, where 0.5 was allowed and predicting no change gives 1.03", "least_change_taken_as_resolved": "0.65 eV"}}, "failed": {"barrier for electrons": "an error in a change of 1.63 eV, against a bar of 0.50 and 1.60 for predicting no change"}}, "known_limit": "Against 12 measured cases on GaN and SiC, ten of this method's conduction edges were within about 0.8 eV, as often high as low. MgO's was about 3 eV too low, and that of an oxide of Al and Ti 1.5 eV too high. So a change in the barrier for electrons between insulators was no better than predicting none.", "caveats": ["By our own rule, a cell is partly crystallised if its cations' strongest Bragg peak is over half a perfect crystal's. Glassy ones have 0.15 to 0.4 of it, and some lie between.", "The hybrid's gaps of these glasses can miss those of real films by about 2 eV either way. Silica's is 9.9 eV against a measured 8.9 (Afanas'ev and Stesmans, 2000), and MgO's barriers on GaN are 2.3 eV for holes and 0.1 for electrons, against a measured 1.2 and 2.8 (Supardan and colleagues, 2019)."], "quench_ps": 13.8, "partly_crystallised": false, "strongest_bragg_peak_of_the_cations": 0.27, "barriers_ev": {"electrons": -0.31, "holes": 0.758}, "r2scan_gap_at_one_k_point_ev": 0.693, "largest_force_left_ev_angstrom": 0.061, "structure_from_learned_potential": {"lattice_angstrom": [[9.228, 5.328, 0.0], [-9.228, 5.328, 0.0], [0.0, 0.0, 46.914]], "sites_fractional": [["Si", 0.0003, 0.5003, 0.5768], ["Si", 0.1686, 0.8386, 0.5804], ["Si", 0.0051, 0.0045, 0.5866], ["Si", 0.1687, 0.3358, 0.5857], ["Si", 0.3419, 0.6689, 0.5857], ["Si", 0.3347, 0.1726, 0.5873], ["Si", 0.5121, 0.5027, 0.5835], ["Si", 0.6667, 0.8382, 0.585], ["Si", 0.4924, 0.998, 0.5862], ["Si", 0.6699, 0.3333, 0.5836], ["Si", 0.8371, 0.6736, 0.5844], ["Si", 0.8322, 0.1656, 0.5869], ["C", 0.1709, 0.668, 0.5722], ["C", 0.3332, 0.005, 0.5702], ["C", 0.1685, 0.1713, 0.5716], ["C", 0.3384, 0.501, 0.5719], ["C", 0.4995, 0.8352, 0.5709], ["C", 0.5038, 0.3336, 0.5705], ["C", 0.6716, 0.6729, 0.5703], ["C", 0.836, 0.0029, 0.5718], ["C", 0.6663, 0.1646, 0.5718], ["C", 0.8355, 0.5041, 0.5704], ["C", 0.0011, 0.8359, 0.5701], ["C", 0.0004, 0.3334, 0.5713], ["Si", 0.1684, 0.6676, 0.5299], ["Si", 0.3334, 0.0017, 0.5304], ["Si", 0.1673, 0.1676, 0.5314], ["Si", 0.3348, 0.5, 0.5312], ["Si", 0.5003, 0.8338, 0.5309], ["Si", 0.4996, 0.3323, 0.5307], ["Si", 0.6675, 0.6684, 0.5305], ["Si", 0.8336, 0.0005, 0.5315], ["Si", 0.6659, 0.165, 0.5313], ["Si", 0.8327, 0.5005, 0.5296], ["Si", 1.0, 0.8347, 0.5302], ["Si", 0.9996, 0.3319, 0.5302], ["C", 0.1667, 0.5, 0.5172], ["C", 0.3333, 0.8333, 0.5172], ["C", 0.1667, 1.0, 0.5172], ["C", 0.3333, 0.3333, 0.5172], ["C", 0.5, 0.6667, 0.5172], ["C", 0.5, 0.1667, 0.5172], ["C", 0.6667, 0.5, 0.5172], ["C", 0.8333, 0.8333, 0.5172], ["C", 0.6667, 1.0, 0.5172], ["C", 0.8333, 0.3333, 0.5172], ["C", 0.0, 0.6667, 0.5172], ["C", 0.0, 0.1667, 0.5172], ["Si", 0.1667, 0.5, 0.4768], ["Si", 0.3333, 0.8333, 0.4768], ["Si", 0.1667, 1.0, 0.4768], ["Si", 0.3333, 0.3333, 0.4768], ["Si", 0.5, 0.6667, 0.4768], ["Si", 0.5, 0.1667, 0.4768], ["Si", 0.6667, 0.5, 0.4768], ["Si", 0.8333, 0.8333, 0.4768], ["Si", 0.6667, 1.0, 0.4768], ["Si", 0.8333, 0.3333, 0.4768], ["Si", 0.0, 0.6667, 0.4768], ["Si", 0.0, 0.1667, 0.4768], ["C", 0.1667, 0.6667, 0.4634], ["C", 0.3333, 0.0, 0.4634], ["C", 0.1667, 0.1667, 0.4634], ["C", 0.3333, 0.5, 0.4634], ["C", 0.5, 0.8333, 0.4634], ["C", 0.5, 0.3333, 0.4634], ["C", 0.6667, 0.6667, 0.4634], ["C", 0.8333, 0.0, 0.4634], ["C", 0.6667, 0.1667, 0.4634], ["C", 0.8333, 0.5, 0.4634], ["C", 0.0, 0.8333, 0.4634], ["C", 0.0, 0.3333, 0.4634], ["Si", 0.1667, 0.6667, 0.4231], ["Si", 0.3333, 0.0, 0.4231], ["Si", 0.1667, 0.1667, 0.4231], ["Si", 0.3333, 0.5, 0.4231], ["Si", 0.5, 0.8333, 0.4231], ["Si", 0.5, 0.3333, 0.4231], ["Si", 0.6667, 0.6667, 0.4231], ["Si", 0.8333, 0.0, 0.4231], ["Si", 0.6667, 0.1667, 0.4231], ["Si", 0.8333, 0.5, 0.4231], ["Si", 0.0, 0.8333, 0.4231], ["Si", 0.0, 0.3333, 0.4231], ["C", 1.0, 0.5, 0.4098], ["C", 0.1667, 0.8333, 0.4098], ["C", 0.0, 0.0, 0.4098], ["C", 0.1667, 0.3333, 0.4098], ["C", 0.3333, 0.6667, 0.4098], ["C", 0.3333, 0.1667, 0.4098], ["C", 0.5, 0.5, 0.4098], ["C", 0.6667, 0.8333, 0.4098], ["C", 0.5, 1.0, 0.4098], ["C", 0.6667, 0.3333, 0.4098], ["C", 0.8333, 0.6667, 0.4098], ["C", 0.8333, 0.1667, 0.4098], ["Si", 1.0, 0.5, 0.3695], ["Si", 0.1667, 0.8333, 0.3695], ["Si", 0.0, 0.0, 0.3695], ["Si", 0.1667, 0.3333, 0.3695], ["Si", 0.3333, 0.6667, 0.3695], ["Si", 0.3333, 0.1667, 0.3695], ["Si", 0.5, 0.5, 0.3695], ["Si", 0.6667, 0.8333, 0.3695], ["Si", 0.5, 1.0, 0.3695], ["Si", 0.6667, 0.3333, 0.3695], ["Si", 0.8333, 0.6667, 0.3695], ["Si", 0.8333, 0.1667, 0.3695], ["C", 0.1667, 0.6667, 0.356], ["C", 0.3333, 0.0, 0.356], ["C", 0.1667, 0.1667, 0.356], ["C", 0.3333, 0.5, 0.356], ["C", 0.5, 0.8333, 0.356], ["C", 0.5, 0.3333, 0.356], ["C", 0.6667, 0.6667, 0.356], ["C", 0.8333, 0.0, 0.356], ["C", 0.6667, 0.1667, 0.356], ["C", 0.8333, 0.5, 0.356], ["C", 0.0, 0.8333, 0.356], ["C", 0.0, 0.3333, 0.356], ["H", 0.1667, 0.6667, 0.3332], ["H", 0.3333, 0.0, 0.3332], ["H", 0.1667, 0.1667, 0.3332], ["H", 0.3333, 0.5, 0.3332], ["H", 0.5, 0.8333, 0.3332], ["H", 0.5, 0.3333, 0.3332], ["H", 0.6667, 0.6667, 0.3332], ["H", 0.8333, 0.0, 0.3332], ["H", 0.6667, 0.1667, 0.3332], ["H", 0.8333, 0.5, 0.3332], ["H", 0.0, 0.8333, 0.3332], ["H", 0.0, 0.3333, 0.3332], ["Si", 0.0016, 0.5033, 0.9987], ["Si", 0.1661, 0.8371, 0.9988], ["Si", 0.9958, 0.0, 0.9997], ["Si", 0.1659, 0.3377, 1.0], ["Si", 0.3311, 0.6724, 0.999], ["Si", 0.3329, 0.1699, 0.0001], ["Si", 0.4981, 0.5017, 0.0009], ["Si", 0.6647, 0.8353, 0.0004], ["Si", 0.5004, 0.0038, 0.9995], ["Si", 0.6645, 0.3346, 0.9969], ["Si", 0.8318, 0.6692, 0.9994], ["Si", 0.8335, 0.1694, 0.0014], ["C", 0.1661, 0.6702, 0.0133], ["C", 0.3342, 0.0042, 0.0129], ["C", 0.1647, 0.1687, 0.0125], ["C", 0.3317, 0.5036, 0.013], ["C", 0.499, 0.8363, 0.013], ["C", 0.4989, 0.3349, 0.013], ["C", 0.6656, 0.6685, 0.0132], ["C", 0.8315, 0.0005, 0.0137], ["C", 0.666, 0.1699, 0.0129], ["C", 0.8317, 0.5018, 0.0121], ["C", 0.9975, 0.8349, 0.013], ["C", 0.0009, 0.3363, 0.0136], ["Si", 0.1665, 0.6673, 0.0533], ["Si", 0.3337, 0.0007, 0.0534], ["Si", 0.1663, 0.1669, 0.0534], ["Si", 0.3326, 0.5006, 0.0535], ["Si", 0.4995, 0.8339, 0.0535], ["Si", 0.5002, 0.3333, 0.0534], ["Si", 0.6669, 0.6669, 0.0537], ["Si", 0.833, 0.9997, 0.0539], ["Si", 0.6663, 0.1676, 0.0533], ["Si", 0.8331, 0.5003, 0.0528], ["Si", 0.9994, 0.8331, 0.0533], ["Si", 0.0005, 0.3343, 0.0537], ["C", 0.1667, 0.5, 0.067], ["C", 0.3333, 0.8333, 0.067], ["C", 0.1667, 1.0, 0.067], ["C", 0.3333, 0.3333, 0.067], ["C", 0.5, 0.6667, 0.067], ["C", 0.5, 0.1667, 0.067], ["C", 0.6667, 0.5, 0.067], ["C", 0.8333, 0.8333, 0.067], ["C", 0.6667, 1.0, 0.067], ["C", 0.8333, 0.3333, 0.067], ["C", 0.0, 0.6667, 0.067], ["C", 0.0, 0.1667, 0.067], ["Si", 0.1667, 0.5, 0.1073], ["Si", 0.3333, 0.8333, 0.1073], ["Si", 0.1667, 1.0, 0.1073], ["Si", 0.3333, 0.3333, 0.1073], ["Si", 0.5, 0.6667, 0.1073], ["Si", 0.5, 0.1667, 0.1073], ["Si", 0.6667, 0.5, 0.1073], ["Si", 0.8333, 0.8333, 0.1073], ["Si", 0.6667, 1.0, 0.1073], ["Si", 0.8333, 0.3333, 0.1073], ["Si", 0.0, 0.6667, 0.1073], ["Si", 0.0, 0.1667, 0.1073], ["C", 0.1667, 0.6667, 0.1208], ["C", 0.3333, 0.0, 0.1208], ["C", 0.1667, 0.1667, 0.1208], ["C", 0.3333, 0.5, 0.1208], ["C", 0.5, 0.8333, 0.1208], ["C", 0.5, 0.3333, 0.1208], ["C", 0.6667, 0.6667, 0.1208], ["C", 0.8333, 0.0, 0.1208], ["C", 0.6667, 0.1667, 0.1208], ["C", 0.8333, 0.5, 0.1208], ["C", 0.0, 0.8333, 0.1208], ["C", 0.0, 0.3333, 0.1208], ["Si", 0.1667, 0.6667, 0.161], ["Si", 0.3333, 0.0, 0.161], ["Si", 0.1667, 0.1667, 0.161], ["Si", 0.3333, 0.5, 0.161], ["Si", 0.5, 0.8333, 0.161], ["Si", 0.5, 0.3333, 0.161], ["Si", 0.6667, 0.6667, 0.161], ["Si", 0.8333, 0.0, 0.161], ["Si", 0.6667, 0.1667, 0.161], ["Si", 0.8333, 0.5, 0.161], ["Si", 0.0, 0.8333, 0.161], ["Si", 0.0, 0.3333, 0.161], ["C", 1.0, 0.5, 0.1743], ["C", 0.1667, 0.8333, 0.1743], ["C", 0.0, 0.0, 0.1743], ["C", 0.1667, 0.3333, 0.1743], ["C", 0.3333, 0.6667, 0.1743], ["C", 0.3333, 0.1667, 0.1743], ["C", 0.5, 0.5, 0.1743], ["C", 0.6667, 0.8333, 0.1743], ["C", 0.5, 1.0, 0.1743], ["C", 0.6667, 0.3333, 0.1743], ["C", 0.8333, 0.6667, 0.1743], ["C", 0.8333, 0.1667, 0.1743], ["Si", 1.0, 0.5, 0.2147], ["Si", 0.1667, 0.8333, 0.2147], ["Si", 0.0, 0.0, 0.2147], ["Si", 0.1667, 0.3333, 0.2147], ["Si", 0.3333, 0.6667, 0.2147], ["Si", 0.3333, 0.1667, 0.2147], ["Si", 0.5, 0.5, 0.2147], ["Si", 0.6667, 0.8333, 0.2147], ["Si", 0.5, 1.0, 0.2147], ["Si", 0.6667, 0.3333, 0.2147], ["Si", 0.8333, 0.6667, 0.2147], ["Si", 0.8333, 0.1667, 0.2147], ["C", 0.1667, 0.6667, 0.2281], ["C", 0.3333, 0.0, 0.2281], ["C", 0.1667, 0.1667, 0.2281], ["C", 0.3333, 0.5, 0.2281], ["C", 0.5, 0.8333, 0.2281], ["C", 0.5, 0.3333, 0.2281], ["C", 0.6667, 0.6667, 0.2281], ["C", 0.8333, 0.0, 0.2281], ["C", 0.6667, 0.1667, 0.2281], ["C", 0.8333, 0.5, 0.2281], ["C", 0.0, 0.8333, 0.2281], ["C", 0.0, 0.3333, 0.2281], ["H", 0.1667, 0.6667, 0.2509], ["H", 0.3333, 0.0, 0.2509], ["H", 0.1667, 0.1667, 0.2509], ["H", 0.3333, 0.5, 0.2509], ["H", 0.5, 0.8333, 0.2509], ["H", 0.5, 0.3333, 0.2509], ["H", 0.6667, 0.6667, 0.2509], ["H", 0.8333, 0.0, 0.2509], ["H", 0.6667, 0.1667, 0.2509], ["H", 0.8333, 0.5, 0.2509], ["H", 0.0, 0.8333, 0.2509], ["H", 0.0, 0.3333, 0.2509], ["N", 0.0147, 0.9928, 0.6219], ["Y", 0.185, 0.963, 0.6427], ["N", 0.4262, 0.0069, 0.8407], ["O", 0.5445, 0.9185, 0.8996], ["O", 0.7403, 0.3156, 0.8581], ["O", 0.483, 0.686, 0.8555], ["Y", 0.5132, 0.5398, 0.8238], ["O", 0.1944, 0.9057, 0.7474], ["N", 0.4817, 0.5022, 0.7322], ["O", 0.4191, 0.1402, 0.9071], ["O", 0.8662, 0.5916, 0.7395], ["N", 0.2056, 0.533, 0.9048], ["O", 0.9368, 0.3733, 0.7939], ["Mg", 0.9853, 0.3207, 0.9445], ["Y", 0.9618, 0.4227, 0.8807], ["Y", 0.0617, 0.3088, 0.7559], ["O", 0.9693, 0.8132, 0.7916], ["O", 0.657, 0.8392, 0.6196], ["Mg", 0.9386, 0.9404, 0.8201], ["O", 0.925, 0.0425, 0.6797], ["O", 0.1681, 0.3381, 0.9633], ["Y", 0.1516, 0.6732, 0.9349], ["O", 0.9189, 0.5656, 0.9093], ["O", 0.6917, 0.3507, 0.6179], ["Y", 0.8299, 0.8538, 0.6482], ["Y", 0.0325, 0.6049, 0.6947], ["Mg", 0.4465, 0.2071, 0.8269], ["Y", 0.7009, 0.9619, 0.7544], ["Y", 0.4472, 0.3349, 0.7661], ["N", 0.4934, 0.5463, 0.9103], ["O", 0.2407, 0.3893, 0.6812], ["Mg", 0.4085, 0.7083, 0.893], ["Mg", 0.7042, 0.5081, 0.6414], ["O", 0.0767, 0.3258, 0.851], ["Mg", 0.1982, 0.2532, 0.8164], ["O", 0.8227, 0.2015, 0.7417], ["O", 0.7379, 0.6325, 0.8519], ["Y", 0.3522, 0.2916, 0.7025], ["O", 0.9149, 0.3789, 0.6804], ["Mg", 0.7328, 0.2788, 0.7738], ["N", 0.0346, 0.6202, 0.8472], ["Y", 0.7642, 0.6738, 0.771], ["O", 0.8392, 0.1655, 0.9668], ["Mg", 0.122, 0.0317, 0.772], ["O", 0.9941, 0.0021, 0.9642], ["N", 0.302, 0.4587, 0.7963], ["Y", 0.9257, 0.0544, 0.883], ["Mg", 0.392, 0.6628, 0.7745], ["N", 0.1679, 0.8478, 0.9634], ["Y", 0.7051, 0.2652, 0.7075], ["O", 0.3096, 0.1348, 0.7944], ["Y", 0.6774, 0.0078, 0.9388], ["Y", 0.5291, 0.192, 0.6461], ["O", 0.1276, 0.8706, 0.9084], ["Y", 0.0126, 0.9519, 0.7094], ["O", 0.5388, 0.5059, 0.6178], ["O", 0.3474, 0.6641, 0.6204], ["O", 0.253, 0.0571, 0.6866], ["O", 0.5469, 0.6841, 0.6745], ["Mg", 0.3412, 0.0102, 0.9441], ["Y", 0.1341, 0.5066, 0.8187], ["O", 0.3303, 0.6731, 0.9639], ["O", 0.1726, 0.1799, 0.7378], ["Y", 0.3672, 0.9509, 0.711], ["Mg", 0.8728, 0.1759, 0.8145], ["O", 0.6068, 0.7544, 0.7944], ["Mg", 0.8343, 0.5023, 0.9474], ["O", 0.8253, 0.675, 0.9628], ["N", 0.6548, 0.3357, 0.9607], ["O", 0.1634, 0.3504, 0.6203], ["Y", 0.4871, 0.8495, 0.6525], ["Mg", 0.2149, 0.8234, 0.8333], ["N", 0.6328, 0.4376, 0.7987], ["Y", 0.9519, 0.7352, 0.8774], ["O", 0.4943, 0.5075, 0.9657], ["Mg", 0.1535, 0.1642, 0.9471], ["O", 0.0523, 0.9674, 0.8569], ["N", 0.3383, 0.1746, 0.6231], ["N", 0.4621, 0.8429, 0.7445], ["N", 0.0073, 0.1204, 0.7934], ["Y", 0.9974, 0.2476, 0.6572], ["Mg", 0.2239, 0.0497, 0.8861], ["Y", 0.5692, 0.1166, 0.8787], ["O", 0.3279, 0.1744, 0.9636], ["O", 0.3653, 0.317, 0.8459], ["Mg", 0.7879, 0.4893, 0.833], ["O", 0.8661, 0.1982, 0.9083], ["Mg", 0.3354, 0.5207, 0.9431], ["O", 0.839, 0.6743, 0.6189], ["Y", 0.079, 0.6805, 0.7636], ["Y", 0.4149, 0.9976, 0.7765], ["N", 0.9229, 0.7527, 0.6809], ["Y", 0.3715, 0.4963, 0.6438], ["Y", 0.3553, 0.6245, 0.7119], ["O", 0.656, 0.0698, 0.7936], ["O", 0.2685, 0.7444, 0.7988], ["N", 0.5968, 0.3916, 0.6795], ["Y", 0.6824, 0.6111, 0.7037], ["O", 0.5024, 0.0045, 0.9639], ["N", 0.0033, 0.4978, 0.9627], ["Y", 0.4988, 0.3427, 0.9345], ["O", 0.7935, 0.0067, 0.8435], ["O", 0.8116, 0.8352, 0.9052], ["Mg", 0.6427, 0.6818, 0.8815], ["O", 0.8466, 0.1781, 0.6211], ["Y", 0.5708, 0.8904, 0.8283], ["Mg", 0.9976, 0.8452, 0.9434], ["O", 0.5644, 0.0673, 0.6824], ["N", 0.2792, 0.7528, 0.6829], ["O", 0.802, 0.8365, 0.7368], ["N", 0.5289, 0.1895, 0.745], ["O", 0.1567, 0.1797, 0.9048], ["N", 0.4639, 0.9871, 0.6214], ["Mg", 0.6562, 0.6786, 0.9426], ["O", 0.6643, 0.8351, 0.9649], ["Y", 0.2762, 0.3905, 0.8822], ["N", 0.1439, 0.5469, 0.7377]]}, "structure_after_r2scan": {"lattice_angstrom": [[9.228, 5.328, 0.0], [-9.228, 5.328, 0.0], [0.0, 0.0, 46.914]], "sites_fractional": [["Si", 0.9983, 0.4982, 0.577], ["Si", 0.1686, 0.8369, 0.5762], ["Si", 0.0067, 0.0029, 0.5867], ["Si", 0.1664, 0.3336, 0.5857], ["Si", 0.3415, 0.6646, 0.5863], ["Si", 0.3365, 0.1765, 0.5876], ["Si", 0.5132, 0.503, 0.5839], ["Si", 0.666, 0.8365, 0.5855], ["Si", 0.4879, 0.9928, 0.5872], ["Si", 0.6699, 0.3327, 0.584], ["Si", 0.8357, 0.6702, 0.5841], ["Si", 0.8306, 0.163, 0.5872], ["C", 0.1705, 0.6664, 0.5725], ["C", 0.3327, 0.0053, 0.5705], ["C", 0.1684, 0.1703, 0.5717], ["C", 0.3374, 0.4985, 0.572], ["C", 0.4983, 0.8331, 0.5714], ["C", 0.5046, 0.3342, 0.5706], ["C", 0.6715, 0.6725, 0.5704], ["C", 0.8363, 0.0011, 0.5722], ["C", 0.6636, 0.1619, 0.5725], ["C", 0.8345, 0.5021, 0.5701], ["C", 0.0007, 0.8335, 0.5699], ["C", 0.9988, 0.332, 0.5714], ["Si", 0.1681, 0.6665, 0.5293], ["Si", 0.3337, 0.0026, 0.5301], ["Si", 0.1674, 0.1678, 0.5316], ["Si", 0.3352, 0.4995, 0.5314], ["Si", 0.5006, 0.8334, 0.5313], ["Si", 0.4997, 0.3326, 0.5309], ["Si", 0.6674, 0.6681, 0.5307], ["Si", 0.8337, 0.0004, 0.5318], ["Si", 0.6652, 0.1641, 0.5318], ["Si", 0.8323, 0.4997, 0.5296], ["Si", 0.9993, 0.8342, 0.5297], ["Si", 0.9989, 0.3314, 0.5303], ["C", 0.1667, 0.5, 0.5172], ["C", 0.3333, 0.8333, 0.5172], ["C", 0.1667, 1.0, 0.5172], ["C", 0.3333, 0.3333, 0.5172], ["C", 0.5, 0.6667, 0.5172], ["C", 0.5, 0.1667, 0.5172], ["C", 0.6667, 0.5, 0.5172], ["C", 0.8333, 0.8333, 0.5172], ["C", 0.6667, 1.0, 0.5172], ["C", 0.8333, 0.3333, 0.5172], ["C", 0.0, 0.6667, 0.5172], ["C", 0.0, 0.1667, 0.5172], ["Si", 0.1667, 0.5, 0.4768], ["Si", 0.3333, 0.8333, 0.4768], ["Si", 0.1667, 1.0, 0.4768], ["Si", 0.3333, 0.3333, 0.4768], ["Si", 0.5, 0.6667, 0.4768], ["Si", 0.5, 0.1667, 0.4768], ["Si", 0.6667, 0.5, 0.4768], ["Si", 0.8333, 0.8333, 0.4768], ["Si", 0.6667, 1.0, 0.4768], ["Si", 0.8333, 0.3333, 0.4768], ["Si", 0.0, 0.6667, 0.4768], ["Si", 0.0, 0.1667, 0.4768], ["C", 0.1667, 0.6667, 0.4634], ["C", 0.3333, 0.0, 0.4634], ["C", 0.1667, 0.1667, 0.4634], ["C", 0.3333, 0.5, 0.4634], ["C", 0.5, 0.8333, 0.4634], ["C", 0.5, 0.3333, 0.4634], ["C", 0.6667, 0.6667, 0.4634], ["C", 0.8333, 0.0, 0.4634], ["C", 0.6667, 0.1667, 0.4634], ["C", 0.8333, 0.5, 0.4634], ["C", 0.0, 0.8333, 0.4634], ["C", 0.0, 0.3333, 0.4634], ["Si", 0.1667, 0.6667, 0.4231], ["Si", 0.3333, 0.0, 0.4231], ["Si", 0.1667, 0.1667, 0.4231], ["Si", 0.3333, 0.5, 0.4231], ["Si", 0.5, 0.8333, 0.4231], ["Si", 0.5, 0.3333, 0.4231], ["Si", 0.6667, 0.6667, 0.4231], ["Si", 0.8333, 0.0, 0.4231], ["Si", 0.6667, 0.1667, 0.4231], ["Si", 0.8333, 0.5, 0.4231], ["Si", 0.0, 0.8333, 0.4231], ["Si", 0.0, 0.3333, 0.4231], ["C", 1.0, 0.5, 0.4098], ["C", 0.1667, 0.8333, 0.4098], ["C", 0.0, 0.0, 0.4098], ["C", 0.1667, 0.3333, 0.4098], ["C", 0.3333, 0.6667, 0.4098], ["C", 0.3333, 0.1667, 0.4098], ["C", 0.5, 0.5, 0.4098], ["C", 0.6667, 0.8333, 0.4098], ["C", 0.5, 1.0, 0.4098], ["C", 0.6667, 0.3333, 0.4098], ["C", 0.8333, 0.6667, 0.4098], ["C", 0.8333, 0.1667, 0.4098], ["Si", 1.0, 0.5, 0.3695], ["Si", 0.1667, 0.8333, 0.3695], ["Si", 0.0, 0.0, 0.3695], ["Si", 0.1667, 0.3333, 0.3695], ["Si", 0.3333, 0.6667, 0.3695], ["Si", 0.3333, 0.1667, 0.3695], ["Si", 0.5, 0.5, 0.3695], ["Si", 0.6667, 0.8333, 0.3695], ["Si", 0.5, 1.0, 0.3695], ["Si", 0.6667, 0.3333, 0.3695], ["Si", 0.8333, 0.6667, 0.3695], ["Si", 0.8333, 0.1667, 0.3695], ["C", 0.1667, 0.6667, 0.356], ["C", 0.3333, 0.0, 0.356], ["C", 0.1667, 0.1667, 0.356], ["C", 0.3333, 0.5, 0.356], ["C", 0.5, 0.8333, 0.356], ["C", 0.5, 0.3333, 0.356], ["C", 0.6667, 0.6667, 0.356], ["C", 0.8333, 0.0, 0.356], ["C", 0.6667, 0.1667, 0.356], ["C", 0.8333, 0.5, 0.356], ["C", 0.0, 0.8333, 0.356], ["C", 0.0, 0.3333, 0.356], ["H", 0.1667, 0.6667, 0.3332], ["H", 0.3333, 0.0, 0.3332], ["H", 0.1667, 0.1667, 0.3332], ["H", 0.3333, 0.5, 0.3332], ["H", 0.5, 0.8333, 0.3332], ["H", 0.5, 0.3333, 0.3332], ["H", 0.6667, 0.6667, 0.3332], ["H", 0.8333, 0.0, 0.3332], ["H", 0.6667, 0.1667, 0.3332], ["H", 0.8333, 0.5, 0.3332], ["H", 0.0, 0.8333, 0.3332], ["H", 0.0, 0.3333, 0.3332], ["Si", 0.0014, 0.4992, 0.9989], ["Si", 0.1652, 0.8324, 0.9988], ["Si", 0.9945, 0.9956, 0.9997], ["Si", 0.165, 0.3331, 0.0002], ["Si", 0.3309, 0.6679, 0.9991], ["Si", 0.3323, 0.166, 0.0003], ["Si", 0.4972, 0.4977, 0.0009], ["Si", 0.6641, 0.8312, 0.0005], ["Si", 0.5, 0.9999, 0.9999], ["Si", 0.6638, 0.3308, 0.9973], ["Si", 0.8312, 0.6655, 0.9996], ["Si", 0.8327, 0.1655, 0.0016], ["C", 0.1661, 0.6667, 0.0133], ["C", 0.3335, 0.0006, 0.013], ["C", 0.1641, 0.1647, 0.0125], ["C", 0.3312, 0.4999, 0.013], ["C", 0.4985, 0.8326, 0.013], ["C", 0.4981, 0.3316, 0.0131], ["C", 0.665, 0.665, 0.0132], ["C", 0.8308, 0.9971, 0.0138], ["C", 0.6656, 0.1665, 0.0131], ["C", 0.8317, 0.4989, 0.0122], ["C", 0.997, 0.8315, 0.013], ["C", 0.0001, 0.3323, 0.0137], ["Si", 0.1665, 0.6666, 0.0532], ["Si", 0.3335, 0.0001, 0.0533], ["Si", 0.166, 0.1662, 0.0534], ["Si", 0.3324, 0.5, 0.0535], ["Si", 0.4994, 0.8332, 0.0534], ["Si", 0.5, 0.3327, 0.0534], ["Si", 0.6667, 0.6664, 0.0536], ["Si", 0.8328, 0.999, 0.0538], ["Si", 0.6662, 0.167, 0.0534], ["Si", 0.833, 0.4998, 0.0528], ["Si", 0.9992, 0.8325, 0.0533], ["Si", 0.0004, 0.3336, 0.0537], ["C", 0.1667, 0.5, 0.067], ["C", 0.3333, 0.8333, 0.067], ["C", 0.1667, 1.0, 0.067], ["C", 0.3333, 0.3333, 0.067], ["C", 0.5, 0.6667, 0.067], ["C", 0.5, 0.1667, 0.067], ["C", 0.6667, 0.5, 0.067], ["C", 0.8333, 0.8333, 0.067], ["C", 0.6667, 1.0, 0.067], ["C", 0.8333, 0.3333, 0.067], ["C", 0.0, 0.6667, 0.067], ["C", 0.0, 0.1667, 0.067], ["Si", 0.1667, 0.5, 0.1073], ["Si", 0.3333, 0.8333, 0.1073], ["Si", 0.1667, 1.0, 0.1073], ["Si", 0.3333, 0.3333, 0.1073], ["Si", 0.5, 0.6667, 0.1073], ["Si", 0.5, 0.1667, 0.1073], ["Si", 0.6667, 0.5, 0.1073], ["Si", 0.8333, 0.8333, 0.1073], ["Si", 0.6667, 1.0, 0.1073], ["Si", 0.8333, 0.3333, 0.1073], ["Si", 0.0, 0.6667, 0.1073], ["Si", 0.0, 0.1667, 0.1073], ["C", 0.1667, 0.6667, 0.1208], ["C", 0.3333, 0.0, 0.1208], ["C", 0.1667, 0.1667, 0.1208], ["C", 0.3333, 0.5, 0.1208], ["C", 0.5, 0.8333, 0.1208], ["C", 0.5, 0.3333, 0.1208], ["C", 0.6667, 0.6667, 0.1208], ["C", 0.8333, 0.0, 0.1208], ["C", 0.6667, 0.1667, 0.1208], ["C", 0.8333, 0.5, 0.1208], ["C", 0.0, 0.8333, 0.1208], ["C", 0.0, 0.3333, 0.1208], ["Si", 0.1667, 0.6667, 0.161], ["Si", 0.3333, 0.0, 0.161], ["Si", 0.1667, 0.1667, 0.161], ["Si", 0.3333, 0.5, 0.161], ["Si", 0.5, 0.8333, 0.161], ["Si", 0.5, 0.3333, 0.161], ["Si", 0.6667, 0.6667, 0.161], ["Si", 0.8333, 0.0, 0.161], ["Si", 0.6667, 0.1667, 0.161], ["Si", 0.8333, 0.5, 0.161], ["Si", 0.0, 0.8333, 0.161], ["Si", 0.0, 0.3333, 0.161], ["C", 1.0, 0.5, 0.1743], ["C", 0.1667, 0.8333, 0.1743], ["C", 0.0, 0.0, 0.1743], ["C", 0.1667, 0.3333, 0.1743], ["C", 0.3333, 0.6667, 0.1743], ["C", 0.3333, 0.1667, 0.1743], ["C", 0.5, 0.5, 0.1743], ["C", 0.6667, 0.8333, 0.1743], ["C", 0.5, 1.0, 0.1743], ["C", 0.6667, 0.3333, 0.1743], ["C", 0.8333, 0.6667, 0.1743], ["C", 0.8333, 0.1667, 0.1743], ["Si", 1.0, 0.5, 0.2147], ["Si", 0.1667, 0.8333, 0.2147], ["Si", 0.0, 0.0, 0.2147], ["Si", 0.1667, 0.3333, 0.2147], ["Si", 0.3333, 0.6667, 0.2147], ["Si", 0.3333, 0.1667, 0.2147], ["Si", 0.5, 0.5, 0.2147], ["Si", 0.6667, 0.8333, 0.2147], ["Si", 0.5, 1.0, 0.2147], ["Si", 0.6667, 0.3333, 0.2147], ["Si", 0.8333, 0.6667, 0.2147], ["Si", 0.8333, 0.1667, 0.2147], ["C", 0.1667, 0.6667, 0.2281], ["C", 0.3333, 0.0, 0.2281], ["C", 0.1667, 0.1667, 0.2281], ["C", 0.3333, 0.5, 0.2281], ["C", 0.5, 0.8333, 0.2281], ["C", 0.5, 0.3333, 0.2281], ["C", 0.6667, 0.6667, 0.2281], ["C", 0.8333, 0.0, 0.2281], ["C", 0.6667, 0.1667, 0.2281], ["C", 0.8333, 0.5, 0.2281], ["C", 0.0, 0.8333, 0.2281], ["C", 0.0, 0.3333, 0.2281], ["H", 0.1667, 0.6667, 0.2509], ["H", 0.3333, 0.0, 0.2509], ["H", 0.1667, 0.1667, 0.2509], ["H", 0.3333, 0.5, 0.2509], ["H", 0.5, 0.8333, 0.2509], ["H", 0.5, 0.3333, 0.2509], ["H", 0.6667, 0.6667, 0.2509], ["H", 0.8333, 0.0, 0.2509], ["H", 0.6667, 0.1667, 0.2509], ["H", 0.8333, 0.5, 0.2509], ["H", 0.0, 0.8333, 0.2509], ["H", 0.0, 0.3333, 0.2509], ["N", 0.0226, 0.9855, 0.6218], ["Y", 0.199, 0.9677, 0.6425], ["N", 0.421, 0.9798, 0.84], ["O", 0.5433, 0.8991, 0.8999], ["O", 0.7399, 0.2866, 0.8575], ["O", 0.4831, 0.6642, 0.8553], ["Y", 0.5142, 0.512, 0.825], ["O", 0.1845, 0.8823, 0.7465], ["N", 0.4674, 0.4898, 0.7356], ["O", 0.4178, 0.1218, 0.9072], ["O", 0.86, 0.5709, 0.7385], ["N", 0.2024, 0.5146, 0.9054], ["O", 0.9326, 0.3491, 0.7943], ["Mg", 0.985, 0.3136, 0.9446], ["Y", 0.9611, 0.4035, 0.8808], ["Y", 0.0463, 0.2823, 0.7555], ["O", 0.9656, 0.7951, 0.7915], ["O", 0.6553, 0.8368, 0.6201], ["Mg", 0.938, 0.9231, 0.8201], ["O", 0.9202, 0.0307, 0.6794], ["O", 0.1665, 0.3302, 0.9637], ["Y", 0.1512, 0.6635, 0.9348], ["O", 0.9134, 0.544, 0.9091], ["O", 0.6942, 0.352, 0.6183], ["Y", 0.8323, 0.8492, 0.6469], ["Y", 0.0124, 0.5868, 0.6953], ["Mg", 0.4413, 0.1795, 0.8267], ["Y", 0.6894, 0.9389, 0.7535], ["Y", 0.4473, 0.3071, 0.7663], ["N", 0.4893, 0.5299, 0.9104], ["O", 0.2271, 0.3675, 0.681], ["Mg", 0.4086, 0.6887, 0.893], ["Mg", 0.7083, 0.5098, 0.6427], ["O", 0.0744, 0.307, 0.8511], ["Mg", 0.1986, 0.232, 0.816], ["O", 0.8115, 0.178, 0.7417], ["O", 0.7305, 0.601, 0.8528], ["Y", 0.3367, 0.2736, 0.7033], ["O", 0.9002, 0.3634, 0.68], ["Mg", 0.7237, 0.2509, 0.7754], ["N", 0.0293, 0.5961, 0.8476], ["Y", 0.7647, 0.6545, 0.7708], ["O", 0.8374, 0.1603, 0.967], ["Mg", 0.115, 0.0094, 0.7718], ["O", 0.992, 0.9942, 0.9643], ["N", 0.306, 0.4393, 0.798], ["Y", 0.9218, 0.0328, 0.8834], ["Mg", 0.421, 0.6089, 0.7693], ["N", 0.1654, 0.8392, 0.9632], ["Y", 0.6961, 0.2482, 0.7087], ["O", 0.3037, 0.112, 0.7942], ["Y", 0.675, 0.001, 0.9394], ["Y", 0.537, 0.1905, 0.6462], ["O", 0.1229, 0.8505, 0.9079], ["Y", 0.001, 0.9321, 0.7089], ["O", 0.5432, 0.5099, 0.6181], ["O", 0.3427, 0.6512, 0.6208], ["O", 0.2421, 0.0422, 0.6867], ["O", 0.5217, 0.661, 0.6752], ["Mg", 0.3403, 0.0013, 0.9449], ["Y", 0.1359, 0.491, 0.8179], ["O", 0.3296, 0.6654, 0.9639], ["O", 0.1552, 0.153, 0.7369], ["Y", 0.3595, 0.9397, 0.7117], ["Mg", 0.8772, 0.1589, 0.8163], ["O", 0.6096, 0.7253, 0.7939], ["Mg", 0.8343, 0.4949, 0.9478], ["O", 0.825, 0.6683, 0.9631], ["N", 0.6534, 0.3302, 0.961], ["O", 0.1568, 0.3432, 0.6203], ["Y", 0.4712, 0.832, 0.653], ["Mg", 0.2039, 0.803, 0.8336], ["N", 0.63, 0.404, 0.7991], ["Y", 0.9468, 0.7119, 0.8774], ["O", 0.4932, 0.4993, 0.9658], ["Mg", 0.1514, 0.1561, 0.9474], ["O", 0.0487, 0.946, 0.857], ["N", 0.3464, 0.1834, 0.6236], ["N", 0.4507, 0.8127, 0.7446], ["N", 0.0066, 0.1027, 0.7939], ["Y", 0.9914, 0.239, 0.6578], ["Mg", 0.2207, 0.0316, 0.8865], ["Y", 0.5628, 0.0908, 0.878], ["O", 0.3271, 0.1678, 0.9638], ["O", 0.3626, 0.2903, 0.8468], ["Mg", 0.7862, 0.4611, 0.8333], ["O", 0.8673, 0.181, 0.9085], ["Mg", 0.3335, 0.5102, 0.9435], ["O", 0.8423, 0.6706, 0.6184], ["Y", 0.0751, 0.6572, 0.763], ["Y", 0.4016, 0.9604, 0.7775], ["N", 0.8954, 0.7281, 0.6804], ["Y", 0.3654, 0.4745, 0.644], ["Y", 0.3322, 0.6081, 0.7114], ["O", 0.6461, 0.0404, 0.7929], ["O", 0.2444, 0.7264, 0.7986], ["N", 0.5811, 0.3772, 0.6801], ["Y", 0.6623, 0.5985, 0.7035], ["O", 0.5025, 0.9994, 0.9645], ["N", 0.0033, 0.4912, 0.963], ["Y", 0.4976, 0.3303, 0.9342], ["O", 0.7901, 0.9819, 0.8435], ["O", 0.8103, 0.8129, 0.9053], ["Mg", 0.6406, 0.6605, 0.8818], ["O", 0.841, 0.1708, 0.6214], ["Y", 0.5692, 0.864, 0.8273], ["Mg", 0.9947, 0.8367, 0.943], ["O", 0.5565, 0.0549, 0.6825], ["N", 0.2642, 0.7416, 0.683], ["O", 0.7934, 0.8153, 0.7367], ["N", 0.5177, 0.1603, 0.7447], ["O", 0.1544, 0.1614, 0.9053], ["N", 0.4413, 0.9722, 0.6222], ["Mg", 0.6548, 0.6695, 0.9428], ["O", 0.664, 0.8287, 0.965], ["Y", 0.2713, 0.3708, 0.8821], ["N", 0.1207, 0.5156, 0.7357]]}, "definitions": "The barrier for holes is the channel's valence edge less the insulator's, and that for electrons is the insulator's conduction edge less the channel's. By our own rule, the glass's valence edge passes over one filled level for every 20 anions, which in oxides usually puts it 0.2 to 0.7 eV under the highest, and with nitrogen can put it further. Its conduction edge passes over up to as many empty levels that are spread over fewer than ten atoms.", "run_times": ["r²SCAN and HSE06 on the channel's crystal (8 atoms): 8 s on 16 vCPUs (Intel Xeon).", "melt, quench and vibrations of the glass with PET-MAD, 6 runs (113 atoms): 2,577 to 2,895 s each on 4 vCPUs (AMD EPYC).", "r²SCAN relaxation of the glass in the DFT code, 6 runs (113 atoms): 179 to 1,314 s each on 16 vCPUs (AMD EPYC, Intel Xeon).", "levels of the glass in the DFT code, once with HSE06 and twice with dielectric-dependent PBE0, 6 runs (113 atoms): 265 to 490 s each on 16 vCPUs (AMD EPYC).", "melt and quench of the insulator on the channel with PET-MAD, 10 runs (285 atoms): 1,412 to 2,298 s each on 16 vCPUs (AMD EPYC).", "r²SCAN relaxation of the stack in the DFT code, 10 runs (381 atoms): 290 to 778 s each on 16 vCPUs (AMD EPYC, Intel Xeon)."]}